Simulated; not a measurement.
{"series": "The residual resistivity of AuAl (space group P2_1/m) with defects, about 6 for each 100 of all the crystal's sites", "what_changes": "the defect", "about": "These values are gathered from the members' own records, and the series may have further members that aren't given here. A pair of members is compared in the methods that have both. The methods disagree on it if two put it in opposite orders, each by more than any stated margin, and it's otherwise too close to tell if one is within that margin. Signs are counted likewise. A percentage is null where the mean size is within the margin. Agreement between methods doesn't show that they're right.", "quantities": [{"quantity": "the residual resistivity, in µΩ·cm", "methods_and_checks": ["The Kubo–Greenwood formula on plane-wave DFT in VASP, with our own extrapolation from an added scattering rate η to none, in three random supercells of about 200 sites, with their atoms at rest after relaxations by a learned potential and then PBEsol. The cells' scatter leaves a value unsure by several per cent or more, in all the methods alike, so close members' order is unsure. We didn't calculate whether a crystal would hold so much disorder. We compared about 680 of our results with about 3 defects for each 100 sites, in PBEsol, with the dilute limit by another method and program, which they needn't match exactly. In hosts with ample carriers, about 530 defects with no spin gave a median of 0.99 times that limit, with four fifths between 0.78 and 1.22 times, and all between 0.3 and 2.5. Another 70 weak scatterers, whose limit is under 5 µΩ·cm, gave 0.8 to 2.3 times, and 34 that were run with spin 0.2 to 1.9. In semimetals and other hosts with few carriers, 46 gave 0.1 to 3.3 times. That leaves out the cases that we call unresolved and ten whose guests lay in another place, and no larger amount was compared. The functionals share these errors, so their spread is no bound on them. This method narrowly passed its lab check on crystals. r²SCAN (or PBEsol, for three with moments) was off by a factor of 1.32 on average, where our limit for passing is 1.35, against the measured residual resistivities of 21 crystals with 2 to 26% of vacancies or solutes. It gave 0.6 to 1.3 times the measured value, but 3.5 times for one nitride whose perfect crystal is unstable. It put in the right order all ten pairs that differ only in amount, and whose measured values differ by over 20%. None had interstitials or exchanged atoms, and none was of NiAl, TiN, Ru, Mo, Rh or Ir."], "members": [{"member": "Al on sites of Au", "note": "Even with no defects, the shaken crystal's atoms ended 0.04 Å (rms) from the sites that another functional gave, so the host is unstable, or its structure depends on the functional. Its own distortion is in these values and in the perfect crystal's. A cell changed its shape by 5%, which a film's surroundings might not allow.", "r²SCAN": 32.8, "PBEsol": 30.0, "LDA": 29.7}, {"member": "Au on sites of Al", "note": "Even with no defects, the shaken crystal's atoms ended 0.04 Å (rms) from the sites that another functional gave, so the host is unstable, or its structure depends on the functional. Its own distortion is in these values and in the perfect crystal's. A cell changed its shape by 4%, which a film's surroundings might not allow.", "r²SCAN": 27.4, "PBEsol": 26.7, "LDA": 26.7}, {"member": "vacancies on sites of Al", "note": "Even with no defects, the shaken crystal's atoms ended 0.04 Å (rms) from the sites that another functional gave, so the host is unstable, or its structure depends on the functional. Its own distortion is in these values and in the perfect crystal's. A cell changed its shape by 5%, which a film's surroundings might not allow.", "r²SCAN": 45.8, "PBEsol": 42.4, "LDA": 42.2}, {"member": "vacancies on sites of Au", "note": "Even with no defects, the shaken crystal's atoms ended 0.04 Å (rms) from the sites that another functional gave, so the host is unstable, or its structure depends on the functional. Its own distortion is in these values and in the perfect crystal's. A cell changed its shape by 3%, which a film's surroundings might not allow.", "r²SCAN": 40.2, "PBEsol": 37.0, "LDA": 37.4}], "agreement": {"margin": 2.0, "all methods": {"on_each_member's_sign": {"agree": 4, "disagree": 0}, "on_each_pair's_order": {"agree": 6, "disagree": 0}}, "PBEsol against r²SCAN": {"on_each_member's_sign": {"agree": 4, "disagree": 0}, "on_each_pair's_order": {"agree": 6, "disagree": 0}, "mean_difference": -2.52, "mean_absolute_difference_as_percent_of_the_mean_size": 6.9, "mean_absolute_difference_in_changes_between_members_as_percent_of_their_mean_size": 13.6}, "LDA against r²SCAN": {"on_each_member's_sign": {"agree": 4, "disagree": 0}, "on_each_pair's_order": {"agree": 6, "disagree": 0}, "mean_difference": -2.55, "mean_absolute_difference_as_percent_of_the_mean_size": 7.0, "mean_absolute_difference_in_changes_between_members_as_percent_of_their_mean_size": 14.4}}}]}